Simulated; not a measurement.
{"formula": "Rb2ZrF6", "space_group": "P-3m1", "property": "the optical frequencies, with the atoms that move in each", "method": {"name": "lattice dynamics at Γ, starting from the crystal as relaxed in r²SCAN", "program": "our DFT code", "run_in": "r²SCAN", "as_run": ["Our DFT code calculated the vibrations at Γ by perturbation theory in r²SCAN, for the relaxed crystal."], "in_general": "The harmonic frequencies at the zone centre of the primitive cell are calculated in the ground state's own method and magnetic order, for a metal or an insulator. They leave out the longitudinal shift, anharmonicity and the rest of the zone, so they can't show that a crystal is stable. Against 15 or more crystals' measurements, r²SCAN's and HSE06's highest frequency was typically 2 or 3% off, more if soft. Our DFT code gives the force constants, or VASP the forces on displaced atoms, from which our own scripts take them. The scripts impose the crystal's symmetry and the acoustic sum rule, and find the modes."}, "notes": ["Our DFT code calculated the vibrations at Γ by perturbation theory in r²SCAN, for the relaxed crystal."], "structure": {"cell": {"a": 6.127, "c": 4.768}, "sites": [["Rb", "2d", "1/3", "2/3", 0.302], ["Zr", "1a", 0, 0, 0], ["F", "6i", 0.1592, 0.8408, 0.7694]], "relaxed_in": "r²SCAN", "starting_structure": "a measured one from the Crystallography Open Database"}, "values": {"lowest_optical_vibration_at_Γ_in_cm⁻¹": 42, "highest_vibration_at_Γ_without_the_longitudinal_shift_in_cm⁻¹": 577}, "notes_on_the_results": {"notes": ["Optical vibrations at Γ in cm⁻¹, each with the element that has the largest share of its kinetic energy: 42 (100% F), 73 (100% Rb), 76 (×2, 87% F), 85 (×2, 86% Rb), 85 (54% Rb), 89 (×2, 53% Rb), 143 (×2, 100% F), 150 (100% F), 162 (65% F), 215 (×2, 65% F), 229 (×2, 100% F), 248 (100% F), 463 (×2, 100% F), 489 (76% F), 499 (×2, 70% F), 577 (100% F). In a polar crystal these are the transverse frequencies.", "Each element's frequency in cm⁻¹, if one of its atoms moved in every primitive cell, all in step, with the other atoms held, as a root mean square over sites and directions: Rb 75, Zr 288 and F 300. The root mean square of all the frequencies at Γ, with the three acoustic ones as zero, is 265 cm⁻¹."]}, "run_times": {"this_calculation": ["Our DFT code, r²SCAN DFPT Γ-point phonons with their ground state (9 atoms, 80 k-points): 37 s on 16 vCPUs (AMD EPYC)."]}}